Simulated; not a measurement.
{"formula": "ScZr2Al", "space_group": "I4/mmm", "property": "relaxed structure and formation energy", "method": {"name": "r²SCAN", "program": "dft", "known_error": "On alloys and other crystals with few anions or none in our tests, it missed measured formation enthalpies by 0.05 eV per atom and volumes by 1.5% on average. Its competing phases and elements may have used any of our builds. Put on one zero, their energies agreed within 0.13 meV per atom in nine of ten, but about one magnetic run in fifty ended in another state."}, "notes": ["A learned potential took the relaxation's first steps, and DFT finished it. No distortion of lower symmetry was looked for, except any that an order of spins or orbitals brings, so the crystal may be unstable against one.", "The hull is built from a list of measured and predicted phases of these elements, in the same method. Most of those were relaxed by a learned potential and then loosely by DFT, which in a few left the potential's cell as it was.", "In our tests the cohesive energies of 22 transition metals missed by 0.4 eV per atom on average, and a compound carries its elements' errors in proportion.", "The states at the Fermi level are averaged over about 0.1 eV.", "The formation energy is relative to hcp Sc (ferromagnetic in r²SCAN, unlike the real metal; the moments lower that metal by about 40 meV per Sc atom), ω-Zr (lower in r²SCAN than its usual form) and fcc Al."], "caution": "Some of these results are doubtful; see the notes after them.", "structure": {"cell": {"a": 4.324, "c": 9.055}, "sites": [["Sc", "2a", 0, 0, 0], ["Zr", "4d", 0, 0.5, 0.25], ["Al", "2b", 0, 0, 0.5]], "relaxed_in": "r²SCAN", "before_relaxation": {"source": "a calculated one from the Alexandria database", "space_group": "I4/mmm", "cell": {"a": 4.334, "c": 8.991}, "sites": [["Sc", "2a", 0, 0, 0], ["Zr", "4d", 0, 0.5, 0.25], ["Al", "2b", 0, 0, 0.5]]}}, "values": {"formation_energy_eV_per_atom": -0.261, "energy_above_hull_meV_per_atom": 44, "cohesive_energy_eV_per_atom": 5.01, "band_gap_eV": 0.0, "states_at_fermi_level_per_eV_per_atom": 0.84, "unenhanced_sommerfeld_coefficient_mJ_per_K2_per_mol_of_atoms": 1.98, "density_g_per_cm3": 4.99, "volume_Å3_per_atom": 21.16, "magnetic_order": "antiferromagnetic", "kind_of_order_is_decided_in_this_method": true, "net_moment_μB_per_formula_unit": 0.0, "dimensions_of_bonding": 3, "is_polar": false, "nearest_neighbours_Å": {"Sc–Al": 3.06, "Zr–Zr": 3.06}, "neighbours": {"Sc": "4 Al at 3.06 Å and 8 Zr at 3.13 Å [cuboctahedron]", "Zr": "4 Zr at 3.06 Å, 4 Sc at 3.13 Å and 4 Al at 3.13 Å [cuboctahedron]", "Al": "4 Sc at 3.06 Å and 8 Zr at 3.13 Å [cuboctahedron]"}, "lowest_mixture_of_other_formulas": [{"formula": "Zr3Al", "space_group": "Pm-3m", "share_of_atoms": 0.667, "formation_energy_eV_per_atom": -0.309, "structure_is_from": "the Materials Project"}, {"formula": "Sc3Al", "space_group": "P6_3/mmc", "share_of_atoms": 0.333, "formation_energy_eV_per_atom": -0.295, "structure_is_from": "the Materials Project"}], "energy_above_that_mixture_meV_per_atom": 44}, "notes_on_the_results": {"notes": ["Another structure of this formula, one from Alexandria in space group P4/mmm, lies 12 meV per atom below the crystal. That structure has a formation energy of −0.273 eV per atom and 21.0 Å³ per atom, and is listed with 4 atoms in its primitive cell. On its own mesh of k-points, that structure's gap is zero in r²SCAN.", "DFT often gives a metal weak moments that the real one lacks, so this one's may not be real."]}, "run_times": {"relaxation_and_ground_state": ["The learned potential PET-MAD, first guess at the structure, which DFT may not use (4 atoms): 13 s on 4 vCPUs (AMD EPYC).", "r²SCAN single point, 11 runs: from 4 s (4 atoms, 8×8×8 k-mesh, light settings) to 26 s (8 atoms, 196 k-points, spin-polarised, light settings) on 4 vCPUs (Intel Xeon), summing to 1.9 min.", "r²SCAN single point, 2 runs (8 atoms, spin-polarised): 8 s (256 k-points, light settings) and 68 s (1,600 k-points) on 16 vCPUs (Intel Xeon).", "r²SCAN relaxation, 2 runs (4 atoms, 432 k-points, spin-polarised, 5 steps): 19 to 22 s each on 4 vCPUs (Intel Xeon).", "r²SCAN relaxation, 3 runs (5 steps): from 12 s (4 atoms, 3,200 k-points) to 55 s (8 atoms, 1,600 k-points, spin-polarised) on 16 vCPUs (Intel Xeon), summing to 1.7 min.", "r²SCAN single point with band energies (8 atoms, 1,600 k-points, bands at 144 k-points, spin-polarised): 27 s on 16 vCPUs (Intel Xeon).", "Together these used 66 vCPU-minutes."]}}